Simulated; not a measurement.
{"material": "amorphous SiO₂/largely crystalline HfO₂ with an oxide layer of 75% Ra and 25% Ta", "family": "dipole layers between amorphous silica and largely crystalline hafnia", "design": {"dopant": "Ra", "codopant": "Ta", "share": 25}, "added_cations_1e14_per_cm2": {"Ra": 5.44, "Ta": 1.81}, "method": "Learned potentials made this structure. NEP89 quenched the two films, and PET-MAD relaxed them, and then, with every mass set to 25 u, melted the middle of the stack at 5000 K, held it at 3200 K for 4.5 ps, cooled it to 1400 K in 9 ps and then to 100 K, and relaxed it. r²SCAN at 500 eV (PAW, Γ point, dipole correction) then relaxed it for up to 12 steps, towards 0.12 eV/Å. Atoms tagged 0 stayed where the potentials put them, and those tagged 2 moved as one body. The undoped stacks' and crystalline oxides' values were calculated beforehand in the DFT code, with the same PAW files. A threshold shift is the vacuum step of a blank, which is the same stack with a layer of HfO₂, less this stack's.", "check_against_measurements": "This method missed its check: for six elements, differences between mean shifts were 0.32 V off, where 0.25 was allowed and predicting no change gives 0.44. That supports a large change's direction, and not its size. The other quantities are unchecked. No measured shift was compared for Ra.", "limits": "There is no silicon channel, gate metal or fixed charge, and the layer was put at the interface by hand. The potentials have no explicit long-range electrostatics. PET-MAD's energies favour large dipoles more than r²SCAN's do, so it probably exaggerates differences between layers. The slab's free faces can set its gap. The melt's height is fixed by an assumed volume for each oxide, which the added thickness mostly repeats.", "note": "This is one small glass. Its step scatters from glass to glass by 0.6 to 1.2 V, depending on the layer, so only the mean of many is a prediction. A state's shares are as the DFT code divides it among the atoms, and another division would give other shares.", "zero_of_the_shifts": "The blank only adds HfO₂ to HfO₂, which should shift nothing, yet its vacuum step lies 0.26 ± 0.05 V from that of the stack with no layer, for an unknown cause. So the zero of these shifts is unsure by about that much, and those from the blank were mostly more negative than the measured ones.", "threshold_shift_of_all_cells_V": {"mean": -0.951, "standard_error": 0.089, "cells": 128, "mean_from_the_stack_with_no_layer": -0.686}, "r2SCAN": {"vacuum_step_hafnia_less_silica_eV": -0.946, "slab_gap_eV": 3.97, "highest_filled_state_shares": {"O": 0.96, "Si": 0.0, "Hf": 0.04, "Ra": 0.0, "Ta": 0.0}, "lowest_empty_state_shares": {"O": 0.43, "Si": 0.0, "Hf": 0.52, "Ra": 0.03, "Ta": 0.02}, "threshold_shift_V": 0.172, "largest_force_left_eV_per_angstrom": 0.187, "dopants": {"Ra": {"effective_coordination_number": 6.63, "oxygen_bond_angstrom": 2.852, "share_of_its_oxygens_on_Si": 0.31, "share_of_its_oxygens_on_Hf": 0.71}, "Ta": {"effective_coordination_number": 4.71, "oxygen_bond_angstrom": 1.93, "share_of_its_oxygens_on_Si": 0.0, "share_of_its_oxygens_on_Hf": 0.9}}, "Si_O_Si_bridges": 45, "oxygens_on_one_Si": 6, "O_O_bonds": 0}, "structure_from_the_learned_potentials": {"cell_angstrom": [10.5, 10.5, 30.0], "elements": "O O O O O O Si O O O O Si O Si O O O O O O Si Si O O O Si O O Si Si O O Si O O O Si Si O O O Si O Si O Si O O O O O Si Si Si O O Si Si O Si O Si O Si O O O Si O O O Si O O O Hf O O O Hf Hf Hf O O O Hf Hf O O O O O O O O O O O Hf O O Hf O Hf O Hf O O Hf Hf O O Hf O O Hf Hf Hf O O O O O Hf Hf Hf O O O O O O Hf O O O Hf Hf O O Hf Hf O O O O O Ra O Ra O O Ta Ra O O O Ta Ra Ra Ra O O", "tags": "1000110101101101010001000110101111010011010010111001100011011011001000101211222212112122121222211111122121122121211221122221211112122112111222121111111111111111111", "positions_angstrom": [[8.1, 9.502, 13.691], [0.661, 9.747, 8.174], [6.392, 0.08, 5.909], [7.056, 6.276, 7.798], [8.689, 1.257, 11.998], [6.614, 4.334, 9.642], [3.548, 4.322, 8.42], [2.317, 3.412, 11.405], [1.014, 5.761, 5.551], [9.365, 9.867, 10.277], [3.158, 5.689, 12.399], [2.032, 4.522, 5.85], [1.404, 9.631, 10.617], [6.266, 9.288, 9.908], [0.21, 8.219, 6.056], [8.675, 1.88, 9.418], [8.786, 9.761, 6.898], [3.553, 5.227, 9.775], [6.623, 9.384, 8.323], [3.448, 2.837, 9.068], [7.683, 5.137, 8.729], [9.286, 8.342, 13.521], [4.848, 4.446, 7.451], [6.923, 8.059, 5.973], [3.56, 4.6, 5.198], [10.334, 5.979, 9.487], [4.911, 3.792, 11.583], [0.083, 6.417, 7.962], [1.468, 0.142, 9.337], [8.781, 2.547, 7.923], [7.247, 8.143, 10.634], [10.433, 8.88, 12.507], [10.481, 8.86, 10.888], [5.305, 9.964, 14.417], [0.452, 0.403, 5.795], [10.288, 3.226, 11.774], [10.4, 6.648, 6.352], [6.131, 1.59, 6.476], [0.612, 4.555, 9.771], [8.538, 7.114, 12.687], [1.228, 3.154, 5.401], [0.916, 3.162, 10.621], [7.602, 1.926, 7.035], [0.953, 1.858, 6.362], [0.19, 7.317, 10.395], [5.069, 4.354, 5.844], [8.755, 5.762, 9.784], [4.81, 8.967, 10.396], [7.601, 3.634, 12.021], [2.431, 1.623, 6.971], [10.278, 2.245, 7.416], [8.912, 2.778, 12.529], [8.398, 0.688, 10.509], [3.51, 1.493, 8.163], [5.62, 2.829, 5.524], [5.017, 1.381, 7.629], [7.086, 7.293, 11.968], [6.39, 4.345, 11.246], [8.871, 6.285, 5.866], [3.48, 4.572, 11.308], [0.984, 1.668, 9.85], [7.275, 6.494, 6.207], [6.371, 5.881, 11.766], [6.639, 9.035, 14.332], [2.263, 4.556, 7.462], [8.531, 4.134, 7.791], [6.865, 0.215, 10.473], [10.399, 9.663, 6.728], [6.222, 5.468, 5.452], [3.064, 0.186, 8.972], [6.161, 7.911, 13.209], [7.186, 9.444, 6.788], [5.598, 0.748, 17.118], [4.041, 10.214, 24.79], [6.178, 6.277, 17.02], [9.336, 7.136, 20.482], [9.277, 2.567, 22.788], [7.537, 7.774, 24.744], [7.543, 10.216, 24.793], [5.788, 3.815, 24.372], [7.278, 5.104, 18.775], [7.54, 1.156, 23.267], [9.069, 2.988, 14.089], [8.088, 7.162, 18.68], [4.039, 2.521, 24.74], [9.331, 0.336, 19.69], [4.043, 6.401, 23.267], [9.29, 0.037, 22.979], [6.226, 3.138, 15.606], [4.038, 4.964, 24.798], [9.964, 8.936, 20.086], [2.283, 2.561, 22.787], [0.544, 4.961, 24.802], [9.285, 7.815, 22.787], [5.792, 0.038, 22.975], [7.533, 6.615, 21.198], [5.77, 3.162, 18.731], [2.516, 1.494, 18.869], [1.998, 2.557, 20.623], [5.786, 8.844, 19.648], [8.3, 4.111, 17.361], [5.793, 9.066, 24.365], [5.786, 2.564, 22.784], [4.947, 2.764, 16.938], [7.538, 4.966, 24.802], [9.14, 3.272, 20.845], [3.61, 4.024, 20.727], [0.534, 2.519, 24.743], [9.287, 3.816, 24.377], [5.686, 7.265, 20.705], [5.792, 5.285, 22.983], [0.592, 3.832, 21.223], [7.54, 6.404, 23.272], [4.72, 8.531, 17.28], [7.226, 3.983, 20.623], [2.294, 9.063, 24.365], [0.544, 6.398, 23.27], [5.326, 3.023, 20.679], [1.615, 4.132, 18.959], [2.299, 7.81, 22.78], [7.533, 2.523, 24.745], [4.047, 7.772, 24.738], [9.292, 5.289, 22.99], [2.306, 5.567, 20.228], [4.04, 1.152, 23.265], [10.351, 4.074, 17.894], [0.263, 0.141, 18.072], [2.288, 9.935, 16.514], [0.65, 1.037, 21.059], [0.549, 7.769, 24.737], [8.063, 1.327, 20.981], [2.292, 5.283, 22.98], [9.291, 9.068, 24.37], [4.034, 1.462, 21.103], [5.466, 5.873, 19.338], [0.542, 10.21, 24.796], [6.802, 8.573, 17.891], [4.309, 10.167, 16.184], [3.817, 6.733, 21.187], [2.288, 0.035, 22.976], [0.539, 1.151, 23.27], [2.29, 3.815, 24.373], [0.718, 6.588, 21.016], [5.793, 7.814, 22.78], [8.052, 10.078, 18.306], [9.882, 7.757, 14.841], [7.08, 8.662, 15.832], [0.492, 7.946, 17.051], [9.637, 2.373, 19.118], [2.57, 9.37, 20.416], [2.809, 6.724, 18.64], [3.326, 1.684, 16.163], [4.226, 6.418, 17.242], [7.874, 5.286, 15.057], [9.328, 5.126, 19.562], [0.236, 5.393, 16.521], [3.26, 6.856, 15.74], [1.653, 1.135, 17.274], [3.391, 8.273, 12.24], [8.168, 1.404, 16.049], [2.08, 4.58, 14.754], [3.912, 4.557, 16.936], [0.562, 2.546, 16.63]]}, "structure_after_r2SCAN": {"cell_angstrom": [10.5, 10.5, 30.0], "elements": "O O O O O O Si O O O O Si O Si O O O O O O Si Si O O O Si O O Si Si O O Si O O O Si Si O O O Si O Si O Si O O O O O Si Si Si O O Si Si O Si O Si O Si O O O Si O O O Si O O O Hf O O O Hf Hf Hf O O O Hf Hf O O O O O O O O O O O Hf O O Hf O Hf O Hf O O Hf Hf O O Hf O O Hf Hf Hf O O O O O Hf Hf Hf O O O O O O Hf O O O Hf Hf O O Hf Hf O O O O O Ra O Ra O O Ta Ra O O O Ta Ra Ra Ra O O", "tags": "1000110101101101010001000110101111010011010010111001100011011011001000101211222212112122121222211111122121122121211221122221211112122112111222121111111111111111111", "positions_angstrom": [[7.909, 9.563, 13.532], [0.661, 9.747, 8.174], [6.392, 0.08, 5.909], [7.056, 6.276, 7.798], [8.85, 1.106, 11.904], [6.614, 4.326, 9.625], [3.548, 4.322, 8.42], [2.304, 3.406, 11.387], [1.014, 5.761, 5.551], [9.322, 9.722, 10.178], [3.207, 5.641, 12.405], [2.032, 4.522, 5.85], [1.372, 9.62, 10.634], [6.216, 9.229, 9.904], [0.21, 8.219, 6.056], [8.659, 1.798, 9.375], [8.786, 9.761, 6.898], [3.561, 5.225, 9.765], [6.623, 9.384, 8.323], [3.448, 2.837, 9.068], [7.683, 5.137, 8.729], [9.132, 8.422, 13.512], [4.848, 4.446, 7.451], [6.923, 8.059, 5.973], [3.56, 4.6, 5.198], [10.352, 5.966, 9.491], [4.895, 3.719, 11.521], [0.083, 6.417, 7.962], [1.476, 0.118, 9.351], [8.781, 2.547, 7.923], [7.127, 7.996, 10.59], [10.343, 8.885, 12.517], [10.464, 8.82, 10.896], [5.05, 10.0, 14.058], [0.452, 0.403, 5.795], [10.236, 3.224, 11.653], [10.4, 6.648, 6.352], [6.131, 1.59, 6.476], [0.643, 4.548, 9.721], [8.49, 7.125, 12.708], [1.228, 3.154, 5.401], [0.92, 3.153, 10.579], [7.602, 1.926, 7.035], [0.953, 1.858, 6.362], [0.218, 7.274, 10.426], [5.069, 4.354, 5.844], [8.771, 5.744, 9.774], [4.744, 8.966, 10.354], [7.555, 3.363, 11.941], [2.431, 1.623, 6.971], [10.278, 2.245, 7.416], [8.945, 2.633, 12.444], [8.413, 0.576, 10.449], [3.51, 1.493, 8.163], [5.62, 2.829, 5.524], [5.017, 1.381, 7.629], [7.039, 7.192, 11.966], [6.4, 4.216, 11.235], [8.871, 6.285, 5.866], [3.489, 4.556, 11.291], [0.992, 1.652, 9.824], [7.275, 6.494, 6.207], [6.486, 5.701, 11.869], [6.422, 9.129, 14.092], [2.263, 4.556, 7.462], [8.531, 4.134, 7.791], [6.874, 0.125, 10.496], [10.399, 9.663, 6.728], [6.222, 5.468, 5.452], [3.064, 0.186, 8.972], [6.056, 7.843, 13.128], [7.186, 9.444, 6.788], [5.702, 0.682, 17.058], [4.296, 9.8, 24.579], [6.213, 6.5, 16.554], [9.565, 6.791, 20.245], [9.532, 2.154, 22.578], [7.792, 7.36, 24.534], [7.798, 9.803, 24.582], [6.043, 3.401, 24.162], [7.529, 4.692, 18.758], [7.795, 0.743, 23.057], [9.14, 2.823, 13.992], [8.29, 6.825, 18.479], [4.294, 2.107, 24.529], [9.513, -0.039, 19.399], [4.298, 5.988, 23.056], [9.545, -0.376, 22.768], [6.354, 2.994, 15.447], [4.292, 4.551, 24.587], [10.211, 8.59, 19.835], [2.538, 2.147, 22.576], [0.798, 4.547, 24.591], [9.54, 7.401, 22.576], [6.047, -0.376, 22.764], [7.763, 6.21, 20.972], [6.004, 3.03, 18.571], [2.728, 1.112, 18.664], [2.264, 2.159, 20.405], [6.102, 8.579, 19.546], [8.477, 3.884, 17.227], [6.048, 8.653, 24.154], [6.041, 2.151, 22.574], [5.094, 2.646, 16.775], [7.793, 4.552, 24.591], [9.443, 2.877, 20.657], [3.894, 3.617, 20.506], [0.788, 2.105, 24.532], [9.542, 3.402, 24.166], [5.932, 6.939, 20.485], [6.047, 4.872, 22.772], [0.878, 3.464, 21.026], [7.795, 5.991, 23.062], [4.679, 8.433, 17.383], [7.483, 3.569, 20.525], [2.549, 8.65, 24.154], [0.799, 5.985, 23.059], [5.584, 2.567, 20.482], [1.834, 3.764, 18.751], [2.554, 7.396, 22.57], [7.788, 2.109, 24.534], [4.302, 7.358, 24.527], [9.546, 4.875, 22.779], [2.536, 5.187, 20.032], [4.295, 0.738, 23.054], [10.534, 3.792, 17.673], [0.458, -0.151, 17.826], [2.474, 9.796, 16.156], [0.871, 0.701, 20.865], [0.804, 7.356, 24.526], [8.286, 0.914, 20.79], [2.547, 4.869, 22.769], [9.546, 8.654, 24.159], [4.276, 1.045, 20.899], [5.766, 5.733, 18.94], [0.796, 9.796, 24.585], [6.889, 8.236, 17.701], [4.54, 10.006, 16.082], [4.106, 6.301, 20.98], [2.543, -0.379, 22.765], [0.794, 0.737, 23.059], [2.544, 3.401, 24.162], [0.947, 6.218, 20.807], [6.048, 7.4, 22.57], [8.228, 9.722, 18.062], [9.573, 8.023, 14.956], [6.62, 9.012, 15.695], [0.782, 7.726, 16.827], [9.805, 2.024, 18.895], [2.679, 8.976, 20.151], [2.942, 6.44, 18.509], [3.47, 1.606, 15.993], [4.33, 6.347, 17.016], [7.942, 5.108, 14.896], [9.573, 4.751, 19.446], [0.4, 5.138, 16.359], [3.264, 6.78, 15.592], [1.844, 0.889, 17.038], [3.329, 8.291, 12.317], [8.318, 1.16, 15.962], [2.263, 4.227, 14.669], [4.118, 4.467, 16.721], [0.714, 2.287, 16.408]]}, "run_times": ["melt and quench of 2 cells with the learned potential PET-MAD, 64 runs (163 atoms): 2,093 to 5,482 s each on 4 vCPUs (AMD EPYC, Intel Xeon).", "r²SCAN relaxation, 128 runs (163 atoms): 359 to 2,235 s each on 16 vCPUs (AMD EPYC, Intel Xeon).", "HSE06 single point, 4 runs (163 atoms): 521 to 1,198 s each on 16 vCPUs (AMD EPYC, Intel Xeon)."]}